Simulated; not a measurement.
{"material": "amorphous Ta₈₄Te₁₆ oxide", "family": "optical oxide films and glasses", "design": {"base": "Ta", "second": "Te", "second_percent": 16, "third": null, "third_percent": 0, "fourth": null, "fourth_percent": 0}, "nominal_atomic_percent": {"O": 70.76, "Ta": 24.56, "Te": 4.68}, "method": "One cell of this glass, which learned potentials quenched from the melt and DFT then relaxed. One cell's values scatter about the glass's. Springs kept the hot anions from pairing. So fast a quench leaves more disorder than a real glass has, and the composition may really crystallise or unmix. VASP then calculated the cells in r²SCAN+rVV10 at one k-point, without spin. A cell counts as relaxed if no force is over 0.15 eV/Å. A learned potential proposes how the ions follow a strain or a field, and directions in which it slides are pinned. That can leave one cell's modulus a fifth too high. The moduli are Voigt's averages, an upper bound. Neighbours are counted within 1.32 times the cation's usual distance to its three nearest anions, and their means are over the cations. The mean bond length averages each kind of bond's median. The formation energy is from the elements' crystals and molecules, whose runs had their own cutoff and k-meshes, with no correction. The electrons' responses are plain r²SCAN's. The spectrum is of independent electrons on a finer mesh, with the empty bands raised by HSE06's shift. Tauc's line is fitted where α is 30,000 to 200,000 per cm, and no gap is given where it ends well below the cells' lowest transitions. The index is at 633 nm, from ε∞ in a finite field, with that spectrum's dispersion.", "check_against_measurements": {"summary": "Against measurements on dense films and bulk glasses of oxides and oxynitrides, this method's mean error, and its root-mean-square error in a change, were: density 1% low and 5% (45 cases); Young's modulus 18% low and 21% (29 cases); index 1% high and 3% (34 cases); dielectric constant κ 3% low and 37% (76 cases); Tauc gap 13% low and 23% (31 cases, and 1 with no value). Over amorphous materials of all sorts, they were 1% high and 2% for 50 bond lengths, and 1% high and 13% for 53 coordination numbers. No formation energy or thermal conductivity was compared.", "properties": {"density": {"bar": "met", "least_change_taken_as_resolved": "12%"}, "Young's modulus": {"bar": "missed, with an error in a change of 21% (23% among films), against a bar of 11% and 64% for predicting no change", "least_change_taken_as_resolved": "26%"}, "refractive index": {"bar": "missed, with an error in a change of 4.1% among films, against a bar of 3.5% and 19% for predicting no change", "least_change_taken_as_resolved": "7%"}, "dielectric constant κ": {"bar": "missed, with an error in a change of 37% (45% among films), against a bar of 15% and 90% for predicting no change", "least_change_taken_as_resolved": "57%"}, "Tauc gap": {"bar": "missed, with an error in a change of 23%, against a bar of 9% and 39% for predicting no change", "least_change_taken_as_resolved": "26%"}, "mean bond length": {"bar": "missed, with an error in a change of 2.7% among films, against a bar of 2% and 22% for predicting no change", "least_change_taken_as_resolved": "4%"}, "mean coordination number": {"bar": "missed, with an error in a change of 13% (15% among films), against a bar of 10% and 69% for predicting no change", "least_change_taken_as_resolved": "17%"}}}, "atoms_in_the_cell": {"O": 68, "Ta": 24, "Te": 4}, "density_g_per_cm3": 7.463, "youngs_modulus_gpa": 99.784, "mean_coordination": 5.393, "mean_bond_length_angstrom": 1.955, "formation_energy_ev_per_atom": -2.786, "bulk_modulus_gpa": 68.511, "shear_modulus_gpa": 39.684, "failures": [], "structure_from_the_learned_potential": {"cubic_cell_side_angstrom": 11.048, "positions_angstrom": {"O": [[5.398, 7.841, 8.72], [9.311, 10.467, 9.495], [9.674, 10.491, 6.396], [0.39, 5.427, 7.629], [10.264, 1.5, 0.138], [6.335, 1.479, 2.186], [7.965, 3.459, 5.948], [2.743, 1.476, 8.821], [3.605, 5.569, 2.474], [10.815, 9.347, 4.226], [3.813, 2.888, 2.434], [8.249, 8.334, 8.278], [8.302, 1.369, 4.403], [5.734, 2.624, 4.338], [3.236, 4.119, 8.629], [4.29, 0.199, 1.743], [2.892, 9.355, 0.022], [1.597, 7.61, 5.751], [5.687, 5.562, 7.703], [1.08, 1.788, 2.649], [9.958, 0.225, 2.577], [2.33, 4.272, 0.59], [4.756, 5.733, 10.822], [6.486, 10.539, 7.64], [0.183, 3.292, 5.899], [10.887, 1.395, 7.931], [6.67, 7.697, 6.078], [1.98, 1.241, 0.149], [1.049, 10.232, 9.37], [6.364, 7.227, 2.624], [1.144, 6.902, 3.156], [9.165, 3.653, 8.232], [0.763, 3.436, 9.427], [4.117, 8.992, 6.334], [1.923, 7.525, 9.249], [5.023, 10.975, 4.504], [2.917, 1.303, 4.491], [6.501, 9.74, 1.964], [6.998, 4.508, 9.554], [4.845, 0.099, 10.288], [10.398, 8.025, 10.271], [0.062, 8.493, 7.566], [4.569, 7.458, 4.368], [4.345, 0.831, 6.876], [4.357, 2.913, 10.757], [0.647, 9.842, 1.105], [5.94, 4.605, 1.961], [5.489, 3.235, 6.978], [2.702, 3.415, 5.868], [8.781, 8.949, 1.045], [1.593, 6.916, 0.767], [4.709, 5.318, 5.33], [8.832, 3.75, 2.836], [0.068, 1.083, 4.822], [10.792, 5.039, 1.453], [7.542, 1.048, 0.013], [3.229, 6.32, 7.121], [3.644, 9.927, 8.551], [7.122, 2.031, 8.184], [1.66, 10.636, 6.519], [7.493, 7.067, 10.479], [8.959, 6.767, 2.717], [8.275, 9.453, 4.078], [8.25, 5.79, 7.287], [6.97, 5.092, 4.207], [1.37, 4.157, 3.515], [2.687, 9.699, 4.035], [6.787, 9.666, 10.398]], "Ta": [[3.888, 4.353, 6.865], [3.481, 10.66, 5.594], [9.609, 11.033, 4.465], [2.515, 2.926, 9.97], [4.801, 7.237, 6.196], [0.324, 0.638, 1.403], [6.04, 6.183, 9.624], [0.138, 10.522, 7.567], [7.242, 4.076, 7.699], [2.775, 10.918, 9.97], [5.402, 5.847, 3.467], [1.355, 2.499, 4.499], [7.515, 3.173, 4.191], [4.65, 1.357, 3.195], [10.898, 3.393, 7.745], [6.033, 0.098, 0.858], [8.639, 8.671, 10.203], [5.467, 9.728, 8.956], [1.228, 8.402, 10.859], [7.803, 8.485, 2.588], [1.562, 5.377, 2.073], [1.312, 7.021, 7.58], [1.325, 8.451, 4.16], [4.322, 4.161, 1.098]], "Te": [[6.203, 1.221, 6.673], [8.92, 1.276, 9.82], [8.933, 5.217, 1.639], [8.475, 7.516, 6.624]]}}, "structure_relaxed_by_dft": {"cubic_cell_side_angstrom": 10.975, "positions_angstrom": {"O": [[5.255, 7.79, 8.796], [9.223, 10.454, 9.296], [9.444, 10.456, 6.339], [0.368, 5.399, 7.553], [10.233, 1.379, 0.093], [6.221, 1.39, 2.252], [7.809, 3.362, 5.777], [2.693, 1.553, 8.72], [3.707, 5.457, 2.439], [10.652, 9.311, 4.182], [3.702, 2.731, 2.539], [8.239, 8.173, 8.242], [8.19, 1.426, 4.218], [5.587, 2.496, 4.401], [3.346, 4.207, 8.683], [4.196, 0.098, 1.779], [2.982, 9.267, 10.804], [1.456, 7.555, 5.611], [5.684, 5.639, 7.595], [1.091, 1.722, 2.65], [9.87, 0.191, 2.503], [2.423, 4.157, 0.633], [4.934, 5.513, 10.943], [6.416, 10.432, 7.566], [0.114, 3.29, 5.821], [10.743, 1.416, 7.904], [6.638, 7.829, 6.166], [1.981, 1.237, 0.139], [0.971, 10.179, 9.352], [6.432, 6.997, 2.358], [1.336, 6.919, 3.03], [9.1, 3.677, 8.107], [0.789, 3.469, 9.37], [3.966, 8.801, 6.341], [1.9, 7.558, 9.089], [4.933, 10.798, 4.662], [2.85, 1.239, 4.625], [6.35, 9.556, 1.899], [7.037, 4.546, 9.39], [4.764, 0.098, 10.2], [10.354, 8.03, 10.27], [10.93, 8.445, 7.489], [4.813, 7.493, 4.307], [4.387, 1.009, 6.852], [4.396, 2.751, 10.753], [0.849, 9.685, 1.262], [6.03, 4.167, 2.253], [5.485, 3.298, 6.902], [2.602, 3.362, 5.963], [8.74, 9.028, 1.029], [1.71, 6.776, 0.636], [4.545, 5.324, 5.259], [8.793, 3.798, 2.775], [10.97, 1.083, 4.771], [10.803, 4.989, 1.428], [7.49, 1.048, 0.08], [3.17, 6.282, 7.052], [3.587, 10.107, 8.26], [7.081, 2.037, 8.113], [1.511, 10.596, 6.58], [7.458, 7.064, 10.482], [9.021, 6.764, 2.643], [8.118, 9.393, 4.015], [8.267, 5.772, 6.97], [6.93, 5.148, 4.31], [1.42, 4.133, 3.512], [2.645, 9.708, 4.218], [6.749, 9.655, 10.291]], "Ta": [[3.856, 4.334, 6.841], [3.385, 10.595, 5.906], [9.449, 0.023, 4.386], [2.543, 2.994, 9.918], [4.833, 7.163, 6.173], [0.368, 0.568, 1.406], [6.027, 6.132, 9.629], [10.905, 10.45, 7.579], [7.234, 4.139, 7.481], [2.687, 10.913, 9.834], [5.406, 5.852, 3.445], [1.332, 2.474, 4.5], [7.293, 3.19, 3.956], [4.531, 1.158, 3.328], [10.833, 3.4, 7.673], [5.931, 0.062, 0.866], [8.583, 8.655, 10.115], [5.371, 9.68, 8.887], [1.293, 8.322, 10.767], [7.758, 8.409, 2.501], [1.64, 5.334, 2.051], [1.282, 6.988, 7.443], [1.282, 8.496, 4.044], [4.409, 3.905, 1.24]], "Te": [[6.251, 1.219, 6.585], [8.817, 1.334, 9.782], [8.955, 5.219, 1.562], [8.467, 7.564, 6.502]]}}, "run_times": ["melt and quench on the learned potential PET-MAD-S 1.6 (with VASP's single points, to correct its pressure), 6 runs (96 to 99 atoms): 3,482 to 4,492 s each on 4 vCPUs (Intel Xeon).", "r²SCAN+rVV10 relaxation in VASP, 6 runs (96 to 99 atoms): 386 to 2,611 s each on 16 vCPUs (AMD EPYC, Intel Xeon).", "r²SCAN response to a field in VASP, 4 runs (96 to 99 atoms): 2,263 to 3,132 s each on 16 vCPUs (AMD EPYC, Intel Xeon).", "r²SCAN+rVV10 force constants in VASP, 4 runs (96 to 99 atoms): 706 to 883 s each on 16 vCPUs (AMD EPYC).", "r²SCAN+rVV10 elastic constants in VASP, 6 runs (96 to 99 atoms): 774 to 1,881 s each on 16 vCPUs (AMD EPYC, Intel Xeon).", "HSE06 levels in VASP, 4 runs (96 to 99 atoms): 317 to 397 s each on 16 vCPUs (AMD EPYC, Intel Xeon).", "r²SCAN optical spectrum in VASP, 4 runs (96 to 99 atoms): 502 to 1,079 s each on 16 vCPUs (AMD EPYC, Intel Xeon)."]}